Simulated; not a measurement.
{"formula": "Rb2MnSeS2", "space_group": "C2/m", "property": "relaxed structure and formation energy", "method": {"name": "r²SCAN+rVV10", "program": "dft"}, "notes": ["A learned potential took the relaxation's first steps, and DFT finished it. No distortion of lower symmetry was looked for, except any that an order of spins or orbitals brings, so the crystal may be unstable against one.", "The hull is built from a list of measured and predicted phases of these elements, in the same method. Most of those were relaxed by a learned potential and then loosely by DFT, which in a few left the potential's cell as it was.", "In our tests the cohesive energies of 22 transition metals missed by 0.4 eV per atom on average, and a compound carries its elements' errors in proportion.", "A label such as Rb1 counts that element's sites, in the structure's order.", "Our list of phases has no other structure of this formula, so none was compared.", "Its gap is called direct or indirect in the zone of the magnetic cell, which is twice as large as the crystal's primitive cell and folds its bands.", "Without a U, the gap in r²SCAN+rVV10 of a compound with moments on an open d shell can be several times too narrow.", "r²SCAN+rVV10 can choose the wrong magnetic order, or give one to a crystal that really has none."], "values": {"formation_energy_eV_per_atom": -1.078, "energy_above_hull_meV_per_atom": 98, "cohesive_energy_eV_per_atom": 3.41, "band_gap_eV": 0.36, "gap_is_direct": false, "least_direct_gap_eV": 0.41, "density_g_per_cm3": 3.43, "volume_Å3_per_atom": 29.81, "magnetic_order": "antiferromagnetic", "kind_of_order_is_decided_in_this_method": true, "net_moment_μB_per_formula_unit": 0.0, "dimensions_of_bonding": 3, "is_polar": false, "nearest_neighbours_Å": {"Mn–S": 2.13, "Mn–Se": 2.27, "Rb–S": 3.27}, "neighbours": {"Rb1": "4 S (1 at 3.27, 1 at 3.30 and 2 at 3.51 Å) and 3 Se (1 at 3.41 and 2 at 3.45 Å)", "Rb2": "7 S at 3.37 to 3.98 Å, 2 Se at 3.49 and 3.53 Å and 2 Mn at 3.89 and 3.97 Å", "Mn": "3 S (1 at 2.13 and 2 at 2.21 Å) and 1 Se at 2.27 Å [MnS₃Se tetrahedron, angles 95 to 115°]", "Se": "1 Mn at 2.27 Å and 5 Rb at 3.41 to 3.53 Å", "S1": "2 Mn at 2.21 Å (85° apart) and 6 Rb (2 at 3.51, 2 at 3.79 and 2 at 3.98 Å)", "S2": "1 Mn at 2.13 Å and 5 Rb at 3.27 to 3.49 Å"}, "shortest_distances_of_other_pairs_Å": {"Mn–Mn": 2.97}, "lowest_mixture_of_other_formulas": [{"formula": "Rb2Mn3S4", "space_group": "Ibam", "share_of_atoms": 0.375, "formation_energy_eV_per_atom": -1.315, "structure_is_from": "the Materials Project"}, {"formula": "Rb2Se3", "space_group": "Cmc2_1", "share_of_atoms": 0.278, "formation_energy_eV_per_atom": -0.967, "structure_is_from": "the Materials Project"}, {"formula": "Rb2MnS2", "space_group": "Ibam", "share_of_atoms": 0.208, "formation_energy_eV_per_atom": -1.339, "structure_is_from": "the Materials Project"}, {"formula": "Rb2S3", "space_group": "Cmc2_1", "share_of_atoms": 0.139, "formation_energy_eV_per_atom": -0.976, "structure_is_from": "the Materials Project"}], "energy_above_that_mixture_meV_per_atom": 98}, "structure": {"cell": {"a": 12.809, "b": 6.846, "c": 9.405, "beta": 119.84}, "sites": [["Rb", "4i", 0.0816, 0, 0.3612], ["Rb", "4i", 0.299, 0, 0.1685], ["Mn", "4i", 0.3922, 0, 0.8336], ["Se", "4i", 0.388, 0, 0.5896], ["S", "4g", 0, 0.2613, 0], ["S", "4i", 0.2065, 0, 0.7643]], "relaxed_in": "r²SCAN+rVV10", "before_relaxation": {"source": "a calculated one from the Open Quantum Materials Database", "space_group": "C2/m", "cell": {"a": 13.41, "b": 6.959, "c": 9.736, "beta": 124.56}, "sites": [["Rb", "4i", 0.0788, 0, 0.3609], ["Rb", "4i", 0.2977, 0, 0.176], ["Mn", "4i", 0.3965, 0, 0.8441], ["Se", "4i", 0.3897, 0, 0.607], ["S", "4g", 0, 0.2549, 0], ["S", "4i", 0.2161, 0, 0.7783]]}}, "notes_on_the_results": {"notes": ["Through its 1 Se and 3 S, Mn shares an edge with 1 Mn. That count leaves out Rb.", "The formation energy is relative to bcc Rb, antiferromagnetic δ-Mn (lower in r²SCAN+rVV10 than its usual form), trigonal Se and orthorhombic S₈."], "on_the_method": {"known_error": "On compounds with a large volume per atom in our tests, it missed measured formation enthalpies by 0.06 eV per atom and volumes by 1.7% on average. Its competing phases and elements may have used any of our builds. Put on one zero, their energies agreed within 0.13 meV per atom in nine of ten, but about one magnetic run in fifty ended in another state."}}, "run_times": {"relaxation_and_ground_state": ["The learned potential PET-OMat, first guess at the structure, which DFT may not use (12 atoms): 9 s on 4 vCPUs (Intel Xeon).", "r²SCAN+rVV10 single point (12 atoms, 30 k-points, spin-polarised): 29 s on 4 vCPUs (Intel Xeon).", "r²SCAN+rVV10 single point, 39 runs: from 8 s (12 atoms, 144 k-points, light settings) to 1.7 min (48 atoms, 36 k-points, spin-polarised, light settings) on 16 vCPUs (Intel Xeon), summing to 20 min.", "r²SCAN+rVV10 relaxation, 11 runs (spin-polarised): from 15 s (12 atoms, 108 k-points, 2 steps) to 3.2 min (24 atoms, 72 k-points, 7 steps) on 16 vCPUs (Intel Xeon), summing to 11 min.", "r²SCAN+rVV10 single point with band energies, 3 runs (24 atoms, 72 k-points, spin-polarised): from 50 s (bands at 23 k-points) to 2.5 min (bands at 75 k-points) on 16 vCPUs (Intel Xeon), summing to 4.4 min.", "Together these used 9.4 vCPU-hours."]}}